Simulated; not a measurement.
{"formula": "La4Sn5Ge2", "space_group": "P2/m", "property": "Mössbauer parameters", "of": {"nucleus": "119Sn"}, "method": {"name": "r²SCAN", "program": "dft", "known_error": "In our tests its isomer shifts missed 27 measured ones by 0.12 mm/s on average, and its splittings were typically a quarter off, and too large for tin(II)."}, "notes": ["The parameters are for atoms at rest. Velocities are for the γ ray of 23.87 keV. The splitting has the sign of eQVzz, for the excited level's tabulated quadrupole moment Q of −132 mb (Stone, IAEA, INDC(NDS)-0833, 2021). A site's number counts its element's sites in the structure's order.", "The isomer shift is against CaSnO₃ or SnO₂, from the density at the nucleus by a straight line that is fitted to the measured shifts of 27 sites. How well it ranks similar crystals hasn't been tested.", "Spin–orbit coupling is left out, which can move the gradients at and beside Sn. In our tests it moved some heavy elements' by next to nothing, and Bi's in Bi₂Se₃ by over half."], "structure": {"cell": {"a": 7.693, "b": 4.556, "c": 8.988, "beta": 93.37}, "sites": [["La", "2m", 0.2637, 0, 0.6028], ["La", "2m", 0.2778, 0, 0.1382], ["Sn", "1b", 0, 0.5, 0], ["Sn", "2n", 0.0487, 0.5, 0.3419], ["Sn", "2n", 0.366, 0.5, 0.8703], ["Ge", "2n", 0.4114, 0.5, 0.3763]], "relaxed_in": "r²SCAN", "starting_structure": "a calculated one from the Alexandria database"}, "values": {"sites": {"Sn1": {"isomer_shift_mm_per_s": 2.32, "quadrupole_splitting_mm_per_s": -2.28, "Vzz_1e21_V_per_m2": 25.6, "asymmetry": 0.67, "Vzz_axis": "at 33° to its shortest bond (to Sn)"}, "Sn2": {"isomer_shift_mm_per_s": 2.2, "quadrupole_splitting_mm_per_s": 1.49, "Vzz_1e21_V_per_m2": -17.6, "asymmetry": 0.39, "Vzz_axis": "along b"}, "Sn3": {"isomer_shift_mm_per_s": 2.19, "quadrupole_splitting_mm_per_s": 1.65, "Vzz_1e21_V_per_m2": -19.0, "asymmetry": 0.56, "Vzz_axis": "along b"}}, "mean_isomer_shift_mm_per_s": 2.22}, "ground_state": {"method": "r²SCAN", "program": "dft", "energy_above_hull_meV_per_atom": 10, "magnetic_order": "none"}, "notes_on_the_results": {"notes": ["By Löwdin's projections, Sn1's valence shell holds 1.45 s and 2.69 p electrons, of which the p orbital along the axis of Vzz holds 0.69 electrons, and the two across it 1.00 each on average; Sn2's valence shell holds 1.42 s and 2.71 p electrons, of which the p orbital along the axis of Vzz holds 1.09 electrons, and the two across it 0.81 each on average; Sn3's valence shell holds 1.43 s and 2.73 p electrons, of which the p orbital along the axis of Vzz holds 1.09 electrons, and the two across it 0.82 each on average. These counts move charge from anions to cations, so they compare only between sites with like neighbours, and to about 0.03 electron. In our tests such counts followed large changes of a gradient, but not always those of about 10%. In a few test crystals an s electron was worth about +3.6 mm/s of shift, and a p electron −0.4."]}, "run_times": {"this_property": ["r²SCAN single point with electric field gradients, 2 runs (11 atoms): 14 s (280 k-points) and 27 s (600 k-points) on 16 vCPUs (AMD EPYC).", "r²SCAN single point (11 atoms, 280 k-points): 20 s on 16 vCPUs (AMD EPYC).", "Together these used 16 vCPU-minutes."]}}